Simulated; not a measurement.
{"formula": "Cs2KI3", "space_group": "P-3m1", "property": "band gap", "method": {"name": "HSE06, without phonons or spin–orbit coupling, but for the values that name the coupling", "program": "dft"}, "notes": ["The change that spin–orbit coupling makes to the gap is from HSE06 made self-consistent with it."], "structure": {"cell": {"a": 5.234, "c": 13.061}, "sites": [["Cs", "2d", "1/3", "2/3", 0.322], ["K", "1a", 0, 0, 0], ["I", "1b", 0, 0, 0.5], ["I", "2d", "1/3", "2/3", 0.8563]], "relaxed_in": "r²SCAN+rVV10", "starting_structure": "a calculated one from the Open Quantum Materials Database"}, "values": {"band_gap_eV": 4.93, "gap_type": "direct", "valence_top_at": "Γ", "conduction_bottom_at": "Γ", "least_direct_gap_eV": 4.93, "band_gap_with_spin_orbit_eV": 4.6, "least_direct_gap_with_spin_orbit_eV": 4.6}, "ground_state": {"method": "r²SCAN+rVV10", "program": "dft", "energy_above_hull_meV_per_atom": 34, "band_gap_eV": 4.41, "band_gap_with_spin_orbit_eV": 4.1, "magnetic_order": "none"}, "notes_on_the_results": {"on_the_method": {"known_error": "In our tests on ten ionic halides to which it gave 4 to 6 eV, HSE06 was 1.1 to 2.6 eV narrower than the measured band gap."}}, "run_times": {"this_property": ["HSE06 single point with band energies (6 atoms, 36 k-points, bands at 4 k-points): 14 s on 16 vCPUs (AMD EPYC).", "HSE06 single point (6 atoms, 36 k-points): 7 s on 16 vCPUs (AMD EPYC).", "HSE06+SOC single point (6 atoms, 36 k-points): 25 s on 16 vCPUs (AMD EPYC).", "Together these used 12 vCPU-minutes."]}}